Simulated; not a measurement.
{"formula": "Ca6PtAg5", "space_group": "Cmmm", "property": "optical response and colour of a metal", "method": {"name": "r²SCAN", "program": "dft", "known_error": "In our tests on 21 metals, its reflectance near 633 nm missed the measured one by 4 percentage points in the median, but by 19 to 28 in copper, TiN and AuAl₂, and in an earlier test by 38 in VN."}, "notes": ["The spectrum is that of independent particles, without local fields or spin–orbit coupling. The free electrons' damping isn't calculated, but taken as 0.1 eV. The transitions between bands are smeared by 0.1 eV, and their lifetimes, which would smooth peaks and dips, are left out.", "A reflectance is a flat surface's at normal incidence, and the colour is that of its mirror reflection in daylight. They and ε are means over polarisations. The film is free-standing and has that mean ε, and the sunlight is AM1.5G. The sphere is far smaller than the wavelength, and a value for a range is a mean over photon energy.", "r²SCAN puts the filled d bands of Ag too high, so any transitions from them begin too low, in a true metal by some tenths of an eV.", "The lowest plasmon is taken as the first energy at which ε₁ rises through zero with an ε₂ under 2, or under 5 if that zero is sharp. The strongest peak of energy loss can lie far higher. Over 8 eV ε₁ often grazes zero, so the plasmon can be many eV wide, and another zero could have counted. Its energy hasn't been tested against measurement."], "values": {"unscreened_plasma_energy_of_free_electrons_eV": 5.52, "least_unscreened_plasma_energy_over_polarisations_eV": 5.45, "polarisation_of_plasmon_and_onset": "none, as they are those of the mean ε", "lowest_plasmon_eV": 10.43, "interband_onset_eV": null, "reflectance_percent": {"450 nm": 47, "550 nm": 67, "633 nm": 70, "650 nm": 70}, "permittivity_at_633_nm": {"ε1": -10, "ε2": 8.9}, "interband_ε2": {"0.5 eV": 19, "0.75 eV": 8.0, "1 eV": 7.7, "1.25 eV": 11, "1.5 eV": 10, "2 eV": 7.7, "3 eV": 4.8, "5 eV": 3.9}, "plasmonic_quality_−ε1/ε2_at_633_nm": 1.2, "colour_CIELAB": {"L*": 85, "a*": -1, "b*": 17, "C*": 17}, "sunlight_absorbed_by_an_opaque_piece_percent": 31, "daylight_through_a_10_nm_film_percent": 50, "width_of_hyperbolic_range_eV": 0.0, "absorption_of_a_small_sphere_in_water_um2_per_um3": {"400 to 700 nm": 43, "700 to 1350 nm": 7.0}, "mean_interband_ε2_from_800_to_2500_nm": 9.9}, "structure": {"cell": {"a": 5.145, "b": 15.463, "c": 7.292}, "sites": [["Ca", "4k", 0, 0, 0.2368], ["Ca", "8n", 0, 0.34, 0.2442], ["Pt", "2b", 0.5, 0, 0], ["Ag", "2c", 0.5, 0, 0.5], ["Ag", "4i", 0, 0.1746, 0], ["Ag", "4j", 0, 0.169, 0.5]], "relaxed_in": "r²SCAN", "starting_structure": "a calculated one from the Alexandria database"}, "ground_state": {"method": "r²SCAN", "program": "dft", "energy_above_hull_meV_per_atom": 32, "magnetic_order": "none"}, "notes_on_the_results": {"notes": ["The free electrons' plasma energy is 5.52 eV (5.6 along a, 5.4 along b and 5.5 along c). The mean ε₁ first rises through zero at 4.11 eV, but with an ε₂ of 2.8 that is too damped to count as a plasmon. With such a loss a zero counts only if its width is under a fifth of its energy, and this one's width is 1.57 eV. The lowest zero that is sharp, or has little loss, is the plasmon at 10.43 eV.", "Up to 8 eV, the mean ε₂ of the transitions between bands has local peaks of 12 at 1.7 eV and 4.0 at 6.1 eV. It is already over 1 at 0.3 eV, the lowest energy that is looked at, so no onset is given. A clear window, in which it stays under 1 just above the plasmon, is looked for only where the plasmon lies under 5 eV.", "At 633 nm, depending on the polarisation, it reflects 72% along a, 71% along b and 68% along c, a contrast of 3 points by the unrounded values.", "Between 0.5 and 5 eV, a small sphere of it in water absorbs with its most prominent peak at 3.60 eV, where its cross-section for each volume is 81 μm² per μm³ and ε is −1.5 + 3.5i for the polarisation that absorbs most. The sphere's plasmon needs ε₁ near −3.5 and a small ε₂.", "From 7.64 eV to 7.86 eV, ε₁ is negative for one polarisation and positive for another, and that is the widest of several such stretches. But to count as hyperbolic it has to be larger in size than ε₂ in both, and no such range is 0.05 eV wide. Within that stretch it comes nearest at 7.72 eV, where ε is −0.20 + 2.5i along a, −0.23 + 2.7i along b and 0.18 + 2.5i along c."]}, "run_times": {"this_property": ["r²SCAN single point with independent-particle optics (12 atoms, 192 k-points, 96-point k-mesh for the optics, 205 bands, k·p interpolation between the k-points): 2.5 min on 4 vCPUs (AMD EPYC)."]}}